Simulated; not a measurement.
{"formula": "CoCm2(SO4)2(TeO3)2", "space_group": "P-1", "property": "relaxed structure and formation energy", "method": {"name": "r²SCAN+U (U = 2.3 eV on Co)", "program": "dft", "known_error": "On oxides and halides with a U in our tests, it missed measured formation enthalpies by 0.03 eV per atom and volumes by 1% on average."}, "notes": ["DFT took every step of the relaxation. No distortion of lower symmetry was looked for, except any that an order of spins or orbitals brings, so the crystal may be unstable against one.", "The values with spin–orbit coupling rest on a further run, with no atom moved and the spins started along c. All the others leave it out. With Pa to Cm we haven't tested the coupling's effect on the formation energy against measurement, and it can differ much between functionals and between programs.", "The hull is built from a list of measured and predicted phases of these elements, in the same method. Most of those were relaxed by a learned potential and then loosely by DFT, which in a few left the potential's cell as it was.", "The energies of the metals with a U, and of O₂, F₂ and Cl₂, each have a shift that is fitted to measured formation enthalpies.", "The density takes Cm's mass number as 247.", "A label such as O1 counts that element's sites, in the structure's order.", "Our list of phases has no other structure of this formula, so none was compared.", "Nearly all the compounds of Cm from which the hull is built are copies of like elements' compounds, so a missing competing phase is likelier than usual.", "Curium has no stable isotope, so this crystal is radioactive.", "In our tests on oxides, the gap in r²SCAN with a U missed measured ones by 0.5 eV on average, and was about as often too wide as too narrow.", "With spin–orbit coupling a gap in r²SCAN+U is usually too narrow, so it needn't be nearer the real one than the gap without.", "r²SCAN+U can choose the wrong magnetic order, or give one to a crystal that really has none."], "caution": "Some of these results are doubtful; see the notes after them.", "values": {"formation_energy_eV_per_atom": -2.07, "energy_above_hull_meV_per_atom": 0, "band_gap_eV": 3.6, "gap_is_direct": false, "least_direct_gap_eV": 3.69, "density_g_per_cm3": 6.05, "volume_Å3_per_atom": 14.34, "magnetic_order": "ferrimagnetic", "kind_of_order_is_decided_in_this_method": false, "net_moment_μB_per_formula_unit": 3.0, "formation_energy_with_spin_orbit_eV_per_atom": -2.055, "band_gap_with_spin_orbit_eV": 3.43, "dimensions_of_bonding": 3, "is_polar": false, "nearest_neighbours_Å": {"S–O": 1.47, "Te–O": 1.88, "Co–O": 2.07, "Cm–O": 2.35}, "neighbours": {"Co": "6 O (2 at 2.07, 2 at 2.10 and 2 at 2.11 Å) [CoO₆ octahedron, angles 86 to 94°]", "Cm": "8 O at 2.35 to 2.59 Å", "Te": "3 O (1 at 1.88, 1 at 1.89 and 1 at 1.90 Å) [TeO₃ trigonal pyramid]", "S": "4 O (3 at 1.47 and 1 at 1.50 Å)", "O1 and O7": "1 S at 1.47 Å and 1 Cm at 2.41 to 2.52 Å", "O2": "1 S at 1.47 Å and 1 Co at 2.10 Å (S–O–Co 138°)", "O3": "1 S at 1.50 Å and 2 Cm at 2.49 and 2.59 Å", "O4 and O6": "1 Te at 1.88 to 1.90 Å, 1 Co at 2.07 to 2.11 Å and 1 Cm at 2.35 to 2.55 Å", "O5": "1 Te at 1.89 Å and 2 Cm at 2.39 and 2.42 Å"}, "shortest_distances_of_other_pairs_Å": {"Co–Cm": 3.48, "Cm–Cm": 3.93}, "lowest_mixture_of_other_formulas": [{"formula": "Cm2(SO4)3", "space_group": "C2/c", "share_of_atoms": 0.405, "formation_energy_eV_per_atom": -2.339, "structure_is_by_analogy": true}, {"formula": "Co2Te3O8", "space_group": "C2/c", "share_of_atoms": 0.309, "formation_energy_eV_per_atom": -1.256, "structure_is_from": "the Materials Project"}, {"formula": "Cm2O2(SO4)", "space_group": "C2/c", "share_of_atoms": 0.161, "formation_energy_eV_per_atom": -2.906, "structure_is_by_analogy": true}, {"formula": "Cm2Te4SO14", "space_group": "P-1", "share_of_atoms": 0.125, "formation_energy_eV_per_atom": -1.945, "structure_is_by_analogy": true}], "energy_above_that_mixture_meV_per_atom": -24}, "structure": {"cell": {"a": 5.352, "b": 7.962, "c": 8.227, "alpha": 64.48, "beta": 72.65, "gamma": 86.31}, "sites": [["Co", "1a", 0, 0, 0], ["Cm", "2i", 0.088, 0.2505, 0.5177], ["Te", "2i", 0.4814, 0.7326, 0.1554], ["S", "2i", 0.2234, 0.7523, 0.754], ["O", "2i", 0.0792, 0.5946, 0.7646], ["O", "2i", 0.1212, 0.7793, 0.9273], ["O", "2i", 0.1826, 0.92, 0.588], ["O", "2i", 0.2536, 0.9237, 0.1625], ["O", "2i", 0.2555, 0.5666, 0.3907], ["O", "2i", 0.2798, 0.1914, 0.7575], ["O", "2i", 0.5053, 0.7226, 0.7225]], "relaxed_in": "r²SCAN+U (U = 2.3 eV on Co)", "before_relaxation": {"source": "a guess, made by putting other elements into another crystal's structure, with its cell estimated from like compounds, by learned potentials and a fit to DFT's volumes", "space_group": "P-1", "cell": {"a": 5.362, "b": 8.001, "c": 8.282, "alpha": 64.44, "beta": 72.64, "gamma": 86.33}, "sites": [["Co", "1a", 0, 0, 0], ["Cm", "2i", 0.0934, 0.2509, 0.516], ["Te", "2i", 0.4783, 0.7348, 0.1555], ["S", "2i", 0.2189, 0.7526, 0.7541], ["O", "2i", 0.0737, 0.5973, 0.7629], ["O", "2i", 0.1194, 0.7784, 0.926], ["O", "2i", 0.1785, 0.92, 0.5893], ["O", "2i", 0.2483, 0.9239, 0.1614], ["O", "2i", 0.2523, 0.5686, 0.3901], ["O", "2i", 0.2809, 0.1888, 0.7593], ["O", "2i", 0.4989, 0.721, 0.7219]]}}, "notes_on_the_results": {"notes": ["Through its 6 O, Co shares edges with 2 Cm, and corners with 4 Te and 2 S. Through its 8 O, Cm shares edges with 1 Co, 2 Cm, 1 Te and 1 S, and corners with 2 Te and 2 S. Through its 3 O, Te shares an edge with 1 Cm, and corners with 2 Co and 2 Cm. Through its 4 O, S shares an edge with 1 Cm, and corners with 1 Co and 2 Cm.", "The formation energy is relative to Co's fitted energy, antiferromagnetic distorted double hcp Cm, trigonal Te, orthorhombic S₈ and O₂'s fitted energy.", "The relaxed crystal is itself among the listed phases, one built by analogy with a form of Nd₂CoTe₂S₂O₁₄.", "The magnetic order is undecided, since the lowest states are too close to rank with confidence.", "The gap depends on the order: in r²SCAN+U and on the same k-points, another state, with opposed spins and no net moment, has a gap that is 0.10 eV wider.", "Occupations of the d shells' natural orbitals, out of 1 for each spin, with U = 2.3 eV on Co: Co, majority 1.00 × 3, 0.99 × 2 and minority 0.99 × 2, 0.13, 0.10, 0.04.", "The electrons with a U may settle in several states, and this is the lowest that a search found in this cell.", "The band gap is indirect, from the zone-boundary point k = (0.5, 0, 0.5) to Γ. Both edges of the gap belong to the minority spin. The least direct gap within one spin lies at the zone-boundary point k = (0.5, 0, 0.5). Here k is in the reciprocal axes of the conventional cell."]}, "run_times": {"relaxation_and_ground_state": ["r²SCAN+U single point, 31 runs (spin-polarised): from 12 s (21 atoms, 45 k-points, light settings) to 4.8 min (21 atoms, 45 k-points) on 16 vCPUs, summing to 26 min.", "r²SCAN+U search for the lowest filling of the orbitals, 3 runs (21 atoms, 12 k-points, spin-polarised, light settings): 97 s to 3.7 min each on 4 vCPUs, summing to 7.8 min.", "r²SCAN+U relaxation, 2 runs (21 atoms, 45 k-points, spin-polarised): 2.6 min (8 steps) and 5.5 min (14 steps) on 16 vCPUs (AMD EPYC).", "r²SCAN+U single point with band energies, 3 runs (21 atoms, spin-polarised): from 30 s (24 k-points, bands at 20 k-points) to 2.5 min (160 k-points, bands at 150 k-points) on 16 vCPUs (AMD EPYC), summing to 5.2 min.", "r²SCAN+U+SOC single point with band energies, 2 runs (21 atoms, 24 k-points): 3.7 min (bands at 20 k-points) and 31 min (with a search for the band edges over many further k-points) on 16 vCPUs (AMD EPYC).", "Together these used 20 vCPU-hours."]}}